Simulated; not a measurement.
{"formula": "Hg2IrBr8", "space_group": "C2/m", "property": "refractive index and optical absorption", "method": {"name": "r²SCAN+rVV10 by independent particles, moved to HSE06's gap, without excitons, local fields, phonons or spin–orbit coupling", "program": "dft", "known_error": "We have no test on magnets, and in our tests on 54 other crystals with direct gaps over 1.2 eV, it missed the refractive index measured below the gap by 3% on average."}, "notes": ["Spin–orbit coupling, which is left out, may change the gap and this spectrum.", "The onsets share the error of HSE06's gap. In our one test on a magnet of a 4d or 5d metal HSE06's gap was about 2 eV wider than the measured one, and in 44 magnetic insulators of 3d metals it missed by 0.7 eV on average.", "The remaining notes are on the crystal's structure and ground state.", "Without a U, the gap in r²SCAN+rVV10 of a compound with moments on an open d shell can be several times too narrow.", "The magnetic orders were compared without spin–orbit coupling, which is strong on Ir, and can change which is lowest.", "r²SCAN+rVV10 can choose the wrong magnetic order, or give one to a crystal that really has none."], "caution": "Some of these results are doubtful; see the notes after them.", "structure": {"cell": {"a": 11.957, "b": 7.998, "c": 6.768, "beta": 89.41}, "sites": [["Hg", "4h", 0, 0.2696, 0.5], ["Ir", "2a", 0, 0, 0], ["Br", "4i", 0.1239, 0, 0.2936], ["Br", "4i", 0.3551, 0, 0.6499], ["Br", "8j", 0.1183, 0.2181, 0.8487]], "relaxed_in": "r²SCAN+rVV10", "starting_structure": "a calculated one from the Alexandria database"}, "values": {"refractive_index_at_long_wavelengths": 2.94, "electronic_permittivity": 8.66, "refractive_index_at_589_nm": 2.0, "refractive_index_at_589_nm_by_polarisation": {"at 26° from a": 1.49, "along b": 2.07, "at 25° from c": 2.34}, "birefringence_at_long_wavelengths": 1.247, "birefringence_at_589_nm": 0.846, "abbe_number": null, "onset_of_direct_absorption_at_1_per_μm_eV": 0.93, "onset_above_band_gap_eV": 0.07, "onset_of_direct_absorption_at_10_per_μm_eV": 0.95, "direct_absorption_at_589_nm_per_μm": 3.1, "efficiency_of_an_ideal_solar_cell_0.5_μm_thick_by_direct_absorption_percent": 26.8}, "ground_state": {"method": "r²SCAN+rVV10", "program": "dft", "energy_above_hull_meV_per_atom": 24, "magnetic_order": "antiferromagnetic"}, "notes_on_the_results": {"notes": ["Every transition is moved up by 0.63 eV, which makes the least direct gap 0.93 eV, as in HSE06. The band gap in HSE06 is 0.86 eV, and without phonons nothing is absorbed between the two.", "The transition across r²SCAN+rVV10's least direct gap is weak: its Kane energy 2|p|²/m is 0.10 eV, as a mean over polarisations. The first transition at that point whose mean Kane energy is 1 eV or more lies 2.98 eV higher. But absorption is strong just above that gap, so the transition across the least direct gap doesn't describe the edge.", "The polarisations' onsets lie close together: their spread, from where one reaches 1 per μm to where all do, is 0.06 eV.", "Up to 8 eV, the mean ε₂, smoothed by 0.1 eV, has peaks of 15 at 1.1 eV, 6.9 at 3.9 eV and 5.2 at 6.0 eV.", "Light of 589 nm lies above the direct gap, so the index there is the real part of a complex one, which we haven't tested and which can change fast with the wavelength. The mean index rises by 0.4499 from 656 to 486 nm, for an Abbe number of 2.2, which doesn't count, since the crystal absorbs at or near those wavelengths.", "Sunlight (AM1.5G) offers 52.1 mA/cm² above the band gap of 0.86 eV, of which a film 500 nm thick on a mirror, with no reflection at its front, absorbs 50.5 by direct transitions. With only the radiative loss of a perfect absorber with that gap, a film's efficiency would be 26.8%. That is as uncertain as the absorption near the edge.", "The shift exceeds the gap that it corrects, so the strength of the absorption near the edge is uncertain. Where that absorption is strong, the index is uncertain too, even at long wavelengths. In a magnet one shift for all transitions is crude, and those within an ion's own shell, which colour many such crystals, are missing. Local fields would lower the index and the absorption most for light polarised perpendicular to its layers. In our tests on four layered semiconductors, that index less the one within the layers was 0.2 to 0.6 too high, so a large birefringence may be half the real one, and a small one many times too small or of the wrong sign. If p, d or f levels of Hg and Ir form a band edge, spin–orbit coupling mixes them, which can brighten a weak or forbidden transition, though not one that parity forbids.", "The remaining notes are on the crystal's structure and ground state.", "Against the structure on which the magnetic orders were first compared, the lowest one's relaxation strains the crystal by up to 6.8% and shifts atoms by up to 0.97 Å."]}, "run_times": {"this_property": ["HSE06 single point with band energies, 3 runs (22 atoms, 12 k-points, spin-polarised): from 78 s to 1.8 min (both of those: bands at 10 k-points) on 32 vCPUs (Intel Xeon), summing to 4.5 min.", "PBEsol+U single point, 6 runs (22 atoms, 4 k-points, spin-polarised): 12 to 19 s each on 4 vCPUs (Intel Xeon), summing to 97 s.", "PBEsol+U search for the lowest filling of the orbitals (22 atoms, 4 k-points, spin-polarised, light settings): 2.2 min on 4 vCPUs (Intel Xeon).", "r²SCAN+rVV10 single point with independent-particle optics (22 atoms, 144 k-points, 237 bands, k·p interpolation between the k-points, spin-polarised): 6.2 min on 16 vCPUs (Intel Xeon).", "r²SCAN+rVV10 single point with independent-particle optics (22 atoms, 144 k-points, 1 k-point for the optics, 39 empty bands, spin-polarised): 2.5 min on 16 vCPUs (Intel Xeon).", "Together these used 5.0 vCPU-hours."]}}